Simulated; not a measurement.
{"guest": "Mg", "face": "RhAl(110)", "about": "Mg in place of Al, from the face inwards. That bears on whether it gathers at the face of a growing film of RhAl, or is buried in it. The face was cut from the crystal with a = 2.99 Å, with Al and Rh outermost.", "method": "Plane-wave PAW DFT in VASP 6.6.1, with its usual datasets at 450 eV. rev-vdW-DF2 made the structures, from the proposals of the learned potential PET-MAD. RPBE, BEEF-vdW and r²SCAN+rVV10 are single points on those, with all lengths scaled to each one's own lattice. The face is an ideal one, in a small cell with no other defect, and energies are electronic unless they say otherwise. The slab is Al36Rh36, 10.7 Å thick with its lowest 24 atoms held, in a cell of 0.76 nm² by 24.1 Å. Its k-mesh is 3×3 for structures and 4×4 shifted for energies, which are extrapolated from a Gaussian smearing of 0.2 eV, and have a dipole correction. The slab's runs have no spin, and each state was tested for a magnet from one start in rev-vdW-DF2. Against rev-vdW-DF2's, lengths are +1.1% in RPBE, +0.7% in BEEF-vdW, -0.5% in r²SCAN+rVV10. The guest is counted from solid Mg, and the atom that it replaces from solid Al, which needn't be in equilibrium with this compound.", "search": "One Al atom was replaced in each of 3 of its planes. At each site, PET-MAD relaxed 32 starts up to 1.5 Å off the site, and DFT the lowest one or two that stayed within 2.4 Å of it and left the other atoms on theirs. Any structure in which whole planes of the film had slid was set aside, even if lower, since these values are for the unfaulted film. The guest may be lower between the atoms, on top of the face, or where a neighbour has filled the site, none of which is sought here, and nor is any barrier.", "known_errors": ["Our check against measurements, mostly quoted ones, had only lone atoms in pure metals, with no halogen and only two on a lattice site. It added the interstitials' zero-point energies. For the deepest H's energy against the enthalpy of solution in the bulk, in 14 cases (H), rev-vdW-DF2 was off by a mean 0.11 eV (24% of their mean size), and by 21% in the changes between them, which met our mark. The first figure is 42% in RPBE, 52% in BEEF-vdW and 23% in r²SCAN+rVV10. For the face's state against the deepest, beside the enthalpy of segregation, in 15 cases (C, S, Si and H), rev-vdW-DF2 was off by a mean 0.29 eV (23% of their mean size), and by 56% in the changes between them, which missed our mark. The first figure is 25% in RPBE, 25% in BEEF-vdW and 30% in r²SCAN+rVV10. Those on a lattice site were off by 0.70 eV (50%) and 0.75 eV (79%), against measurements that we had marked beforehand as weak.", "In random samples, the differences between a case's states and tops moved by a mean 0.01 eV (1% of their mean size) and at most 0.10 eV, in 174 cases, with two more k-points each way in rev-vdW-DF2. Lone atoms' formation energies then moved by a mean 0.01 eV (1% of their mean size) and at most 0.14 eV, in 171 cases. The Bader charges' grid wasn't tested.", "Our DFT code, a second code with its own datasets, differed on the energies between states and tops by a mean 0.02 eV (1% of their mean size) and at most 0.14 eV, in 122 cases, and in r²SCAN+rVV10 by a mean 0.02 eV (1% of their mean size) and at most 0.15 eV, in 122 cases. It didn't repeat the formation energies.", "On lattice sites, a larger slab moved those differences in rev-vdW-DF2 by a mean 0.11 eV (13% of their mean size) and at most 0.53 eV, in 18 cases, and the formation energies by a mean 0.09 eV (5% of their mean size) and at most 0.59 eV, in 20 cases.", "Between the atoms, a larger slab moved those differences in rev-vdW-DF2 by a mean 0.08 eV (4% of their mean size) and at most 0.37 eV, in 9 cases, and the formation energies by a mean 0.05 eV (4% of their mean size) and at most 0.20 eV, in 9 cases.", "With three times the starts, on the same potential, 1 of 119 states and 1 of 15 tops were new or over 0.05 eV lower."], "sites": [{"site_under_the_outermost_atoms_Å": 0.0, "the_guest_lies": "in the site", "formation_energy_eV": {"rev-vdW-DF2": 0.48, "RPBE": 0.5, "BEEF-vdW": 0.43, "r²SCAN+rVV10": 0.58, "range": "0.15 eV, 30% of their mean size", "signs": "agree"}, "energy_over_that_at_4.3_Å_eV": {"rev-vdW-DF2": -0.29, "RPBE": -0.29, "BEEF-vdW": -0.31, "r²SCAN+rVV10": -0.27, "range": "0.04 eV, 14% of their mean size", "signs": "agree"}, "in_rev-vdW-DF2": {"move_off_the_site_Å": 0.27, "height_over_the_clean_face's_outermost_atoms_Å": 0.27, "nearest_neighbours_Å": {"Rh": [2.7, 2.7, 2.7, 2.7, 2.92, 2.92], "Al": [3.01, 3.01, 3.21, 3.21]}, "bader_charge_e": 1.42, "largest_move_of_a_film_atom_Å": 0.08, "it_and_its_neighbours_Å": "Mg 0.00 0.00 0.27; Rh 1.53 2.17 -0.20; Rh -1.53 -2.17 -0.20; Rh -2.56 0.73 -0.19; Rh 2.56 -0.73 -0.19; Rh -0.50 1.41 -2.23; Rh 0.50 -1.41 -2.23; Al -1.00 2.82 -0.02; Al 1.00 -2.82 -0.02; Al -1.98 -0.70 -2.15; Al 1.98 0.70 -2.15"}}, {"site_under_the_outermost_atoms_Å": 2.2, "the_guest_lies": "in the site", "formation_energy_eV": {"rev-vdW-DF2": 0.99, "RPBE": 0.98, "BEEF-vdW": 0.92, "r²SCAN+rVV10": 1.08, "range": "0.16 eV, 16% of their mean size", "signs": "agree"}, "energy_over_that_at_4.3_Å_eV": {"rev-vdW-DF2": 0.21, "RPBE": 0.19, "BEEF-vdW": 0.19, "r²SCAN+rVV10": 0.22, "range": "0.03 eV, 15% of their mean size", "signs": "agree"}, "in_rev-vdW-DF2": {"move_off_the_site_Å": 0.0, "height_over_the_clean_face's_outermost_atoms_Å": -2.19, "nearest_neighbours_Å": {"Rh": [2.57, 2.57, 2.63, 2.63, 2.63, 2.63, 2.66, 2.66], "Al": [2.97, 2.97, 2.98, 2.98, 3.01, 3.01]}, "bader_charge_e": 1.52, "largest_move_of_a_film_atom_Å": 0.08, "it_and_its_neighbours_Å": "Mg 0.00 0.00 -2.19; Rh 0.51 -1.45 -0.13; Rh -0.51 1.45 -0.13; Rh -1.51 -2.15 -2.24; Rh 1.51 2.15 -2.24; Rh -2.53 0.72 -2.24; Rh 2.53 -0.72 -2.24; Rh 0.51 -1.43 -4.37; Rh -0.51 1.43 -4.37; Al 0.99 -2.80 -2.17; Al -0.99 2.80 -2.17; Al -1.98 -0.70 -4.30; Al 1.98 0.70 -4.30; Al 1.97 0.70 -0.03; Al -1.97 -0.70 -0.03"}}, {"site_under_the_outermost_atoms_Å": 4.3, "the_guest_lies": "in the site", "formation_energy_eV": {"rev-vdW-DF2": 0.77, "RPBE": 0.79, "BEEF-vdW": 0.74, "r²SCAN+rVV10": 0.86, "range": "0.12 eV, 15% of their mean size", "signs": "agree"}, "in_rev-vdW-DF2": {"move_off_the_site_Å": 0.0, "height_over_the_clean_face's_outermost_atoms_Å": -4.31, "nearest_neighbours_Å": {"Rh": [2.6, 2.61, 2.63, 2.63, 2.63, 2.63, 2.64, 2.64], "Al": [2.97, 2.97, 2.98, 2.98, 2.99, 2.99]}, "bader_charge_e": 1.52, "largest_move_of_a_film_atom_Å": 0.07, "it_and_its_neighbours_Å": "Mg 0.00 0.00 -4.31; Rh -0.51 1.44 -2.20; Rh 0.51 -1.44 -2.20; Rh -1.52 -2.15 -4.32; Rh 1.52 2.15 -4.32; Rh -2.53 0.72 -4.32; Rh 2.53 -0.72 -4.32; Rh -0.51 1.43 -6.47; Rh 0.51 -1.43 -6.47; Al 0.99 -2.80 -4.30; Al -0.99 2.80 -4.30; Al 1.98 0.70 -6.42; Al -1.98 -0.70 -6.42; Al -1.98 -0.70 -2.19; Al 1.98 0.70 -2.18"}}], "run_times": ["rev-vdW-DF2 single points on a crystal at several volumes in VASP, 3 runs (1 to 2 atoms): 364 to 495 s each on 16 vCPUs (AMD EPYC).", "RPBE single points on a crystal at several volumes in VASP, 3 runs (1 to 2 atoms): 19 to 32 s each on 16 vCPUs (AMD EPYC).", "BEEF-vdW single points on a crystal at several volumes in VASP, 3 runs (1 to 2 atoms): 347 to 449 s each on 16 vCPUs (AMD EPYC).", "r²SCAN+rVV10 single points on a crystal at several volumes in VASP, 3 runs (1 to 2 atoms): 100 to 168 s each on 16 vCPUs (AMD EPYC).", "a search with the learned potential PET-MAD, 4 runs (72 atoms): 36 to 47 s each on 16 vCPUs (AMD EPYC, Intel Xeon).", "rev-vdW-DF2 relaxation of a slab in VASP, with the learned potential PET-MAD choosing the steps, 5 runs (72 atoms): 662 to 1,335 s each on 16 vCPUs (AMD EPYC).", "rev-vdW-DF2 single point on a slab in VASP, with Bader's charges by critic2, 4 runs (72 atoms): 408 to 666 s each on 16 vCPUs (AMD EPYC, Intel Xeon).", "RPBE, BEEF-vdW and r²SCAN+rVV10 single points on a slab in VASP, 4 runs (72 atoms): 3,296 to 3,531 s each on 16 vCPUs (AMD EPYC, Intel Xeon).", "rev-vdW-DF2 test for spin in VASP, 4 runs (72 atoms): 8,135 to 10,351 s each on 16 vCPUs (AMD EPYC, Intel Xeon)."]}